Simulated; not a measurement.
{"formula": "Sr2AgZn3", "space_group": "Imm2", "property": "optical response and colour of a metal", "method": {"name": "r²SCAN", "program": "dft", "known_error": "In our tests on 21 metals, its reflectance near 633 nm missed the measured one by 4 percentage points in the median, but by 19 to 28 in copper, TiN and AuAl₂, and in an earlier test by 38 in VN."}, "notes": ["The spectrum is that of independent particles, without local fields or spin–orbit coupling. The free electrons' damping isn't calculated, but taken as 0.1 eV. The transitions between bands are smeared by 0.1 eV, and their lifetimes, which would smooth peaks and dips, are left out.", "A reflectance is a flat surface's at normal incidence, and the colour is that of its mirror reflection in daylight. They and ε are means over polarisations. The film is free-standing and has that mean ε, and the sunlight is AM1.5G. The sphere is far smaller than the wavelength, and a value for a range is a mean over photon energy.", "The lowest plasmon is taken as the first energy at which ε₁ rises through zero with an ε₂ under 2, or under 5 if that zero is sharp. The strongest peak of energy loss can lie far higher. Over 8 eV ε₁ often grazes zero, so the plasmon can be many eV wide, and another zero could have counted. Its energy hasn't been tested against measurement."], "structure": {"cell": {"a": 4.565, "b": 8.517, "c": 7.859}, "sites": [["Sr", "4d", 0, 0.2528, 0], ["Ag", "2a", 0, 0, 0.3338], ["Zn", "2a", 0, 0, 0.6759], ["Zn", "2b", 0, 0.5, 0.3299], ["Zn", "2b", 0, 0.5, 0.6579]], "relaxed_in": "r²SCAN", "starting_structure": "a calculated one, made by putting other elements into a structure from the Materials Project or the Crystallography Open Database and relaxing it with the learned potential PET-OMat"}, "values": {"unscreened_plasma_energy_of_free_electrons_eV": 4.83, "least_unscreened_plasma_energy_over_polarisations_eV": 4.07, "polarisation_of_plasmon_and_onset": "along a", "lowest_plasmon_eV": 10.03, "interband_onset_eV": null, "reflectance_percent": {"450 nm": 69, "550 nm": 67, "633 nm": 66, "650 nm": 66}, "permittivity_at_633_nm": {"ε1": -12, "ε2": 8.5}, "interband_ε2": {"0.5 eV": 88, "0.75 eV": 29, "1 eV": 18, "1.25 eV": 17, "1.5 eV": 13, "2 eV": 7.7, "3 eV": 3.1, "5 eV": 3.4}, "plasmonic_quality_−ε1/ε2_at_633_nm": 1.4, "colour_CIELAB": {"L*": 85, "a*": 0, "b*": -2, "C*": 2}, "sunlight_absorbed_by_an_opaque_piece_percent": 27, "daylight_through_a_10_nm_film_percent": 46, "width_of_hyperbolic_range_eV": 0.0, "absorption_of_a_small_sphere_in_water_um2_per_um3": {"400 to 700 nm": 33, "700 to 1350 nm": 6.9}, "mean_interband_ε2_from_800_to_2500_nm": 26}, "ground_state": {"method": "r²SCAN", "program": "dft", "energy_above_hull_meV_per_atom": 12, "magnetic_order": "none"}, "notes_on_the_results": {"notes": ["The free electrons' plasma energy is 4.83 eV (5.7 along a, 4.1 along b and 4.6 along c). The plasmon is given for light polarised along a, where the crystal conducts best. With the transitions between bands, the lowest plasmon lies at 10.03 eV, where that polarisation's ε₁ rises through zero and ε₂, with the free electrons' part, is 0.84.", "Up to 8 eV, the mean ε₂ of the transitions between bands has a local peak of 3.5 at 4.4 eV. For light polarised along a, the ε₂ of the transitions between bands is already over 1 at 0.3 eV, the lowest energy that is looked at, so no onset is given. A clear window, in which it stays under 1 just above the plasmon, is looked for only where the plasmon lies under 5 eV.", "At 633 nm, by axis, ε is −18 + 10i along a, −1.0 + 5.5i along b and −16 + 9.6i along c. Depending on the polarisation, it reflects 81% along a, 37% along b and 79% along c, a contrast of 43 points by the unrounded values.", "Between 0.5 and 5 eV, a small sphere of it in water absorbs with its most prominent peak at 3.20 eV, where its cross-section for each volume is 147 μm² per μm³ and ε is −3.7 + 1.4i for the polarisation that absorbs most. The sphere's plasmon needs ε₁ near −3.5 and a small ε₂.", "From 4.16 eV to 6.15 eV, ε₁ is negative for one polarisation and positive for another, and that is the widest of several such stretches. But to count as hyperbolic it has to be larger in size than ε₂ in both, and no such range is 0.05 eV wide. Within that stretch it comes nearest at 5.80 eV, where ε is −1.0 + 3.4i along a, 0.85 + 3.4i along b and −0.76 + 3.5i along c."]}, "run_times": {"this_property": ["r²SCAN single point with independent-particle optics (6 atoms, 500 k-points, 250-point k-mesh for the optics, 92 bands, k·p interpolation between the k-points): 70 s on 4 vCPUs (AMD EPYC)."]}}